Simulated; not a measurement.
{"formula": "TmAl2", "space_group": "Fd-3m", "property": "relaxed structure and formation energy", "method": {"name": "r²SCAN", "program": "our DFT code", "known_error": "On compounds of trivalent lanthanides with 4f in the core in our tests, it missed measured volumes by 1.5% and five formation enthalpies by 0.1 eV per atom on average. Its competing phases and elements may have used one too. Put on one zero, their energies agreed within 0.13 meV per atom in nine of ten, but about one magnetic run in fifty ended in another state."}, "notes": ["A learned potential took the relaxation's first steps, and DFT finished it. No distortion of lower symmetry was looked for, except any that an order of spins or orbitals brings, so the crystal may be unstable against one.", "The hull is built from a list of measured and predicted phases of these elements, in the same method. Most of those were relaxed by a learned potential and then loosely by DFT, which in a few left the potential's cell as it was.", "The states at the Fermi level are averaged over about 0.1 eV.", "The formation energy is relative to hcp Tm (taken without spin, though weak 5d moments would lower it by about 25 meV per atom) and fcc Al.", "Tm is calculated as trivalent, with its 4f electrons held in the core, so their moment and levels are left out. Its PAW file is pslibrary's, regenerated with an added f projector that was set by agreement with VASP.", "Holding 4f in the core leaves false steps in formation energy from one lanthanide to the next. The energy above the hull mostly cancels these steps. A frozen 4f shell overstates the lanthanides' contraction. In our r²SCAN tests against measured cells, insulators' volumes were typically 2% too large with Pr or Nd and 1 to 2% too small with Dy to Tm, against 0.5% too large with Y, La or Lu."], "caution": "Some of these results are doubtful; see the notes after them.", "values": {"formation_energy_eV_per_atom": -0.573, "energy_above_hull_meV_per_atom": 0, "band_gap_eV": 0.0, "states_at_fermi_level_per_eV_per_atom": 0.61, "unenhanced_sommerfeld_coefficient_mJ_per_K2_per_mol_of_atoms": 1.44, "density_g_per_cm3": 6.35, "volume_Å3_per_atom": 19.44, "magnetic_order_without_4f_moments": "none", "dimensions_of_bonding": 3, "is_polar": false, "nearest_neighbours_Å": {"Al–Al": 2.74, "Tm–Al": 3.22}, "neighbours": {"Tm": "12 Al at 3.22 Å and 4 Tm at 3.36 Å", "Al": "6 Al at 2.74 Å and 6 Tm at 3.22 Å [icosahedron]"}, "lowest_mixture_of_other_formulas": [{"formula": "Tm3Al5", "space_group": "Pnma", "share_of_atoms": 0.667, "formation_energy_eV_per_atom": -0.49, "structure_is_by_analogy": true}, {"formula": "TmAl3", "space_group": "Pm-3m", "share_of_atoms": 0.333, "formation_energy_eV_per_atom": -0.455, "structure_is_from": "the Materials Project"}], "energy_above_that_mixture_meV_per_atom": -95}, "measured": ["The measured magnetic order is ferromagnetic, at 2 K, by magnetisation measurements, on a polycrystal (Pathak et al., Journal of Alloys and Compounds, 2018). The calculation holds the 4f electrons of Tm in the core, and so leaves out their moments.", "The measured Curie temperature is 3.8 K, from the magnetisation at 100 Oe, on a polycrystal (Pathak et al., Journal of Alloys and Compounds, 2018). The calculation holds the 4f electrons of Tm in the core, and so leaves out their moments.", "A real order can be non-collinear, or repeat over a longer distance than any of the few arrangements that are calculated.", "Measured: density 6.286 g/cm³ (X-ray density)."], "structure": {"origin_choice": 2, "cell": {"a": 7.756}, "sites": [["Tm", "8a", 0.125, 0.125, 0.125], ["Al", "16d", 0.5, 0.5, 0.5]], "relaxed_in": "r²SCAN", "before_relaxation": {"source": "a calculated one from the Materials Project", "space_group": "Fd-3m", "origin_choice": 2, "cell": {"a": 7.751}, "sites": [["Tm", "8a", 0.125, 0.125, 0.125], ["Al", "16d", 0.5, 0.5, 0.5]]}}, "notes_on_the_results": {"notes": ["Learned potentials relaxed some other structures of this formula and put them higher, and DFT didn't calculate them, so one may still be lower. The nearest is in space group P6/mmm, and is estimated to lie about 35 meV per atom higher.", "The relaxed crystal is itself among the listed phases, one from the Materials Project, and the Materials Project or the COD lists a sample in its space group.", "No lower state came from starting with parallel or opposed spins."]}, "run_times": {"relaxation_and_ground_state": ["Our DFT code, r²SCAN single point, 9 runs (6 atoms): from 5 s (7×7×7 k-mesh, light settings) to 9 s (5×5×5 k-mesh, spin-polarised) on 4 vCPUs (AMD EPYC), summing to 59 s.", "Our DFT code, r²SCAN single point, 3 runs (12 atoms, spin-polarised, light settings): from 8 s to 12 s (both of those: 256 k-points) on 16 vCPUs, summing to 28 s.", "Our DFT code, r²SCAN relaxation (6 atoms, 7×7×7 k-mesh, 4 steps): 8 s on 4 vCPUs (AMD EPYC).", "Our DFT code, r²SCAN single point with band energies (6 atoms, 7×7×7 k-mesh, bands at 72 k-points): 9 s on 4 vCPUs (AMD EPYC).", "Together these used 13 vCPU-minutes."]}}